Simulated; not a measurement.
{"formula": "MnGeO3", "space_group": "Pbca", "property": "sound speeds, the Debye temperature, and rough estimates of the thermal conductivity", "method": {"name": "Christoffel's equation for sound, starting from the crystal as relaxed in r²SCAN", "program": "VASP 6.6.1", "in_general": "The elastic constants, from strained cells in the ground state's own method, give the speeds and the Debye temperature. Cahill's model gives the conductivity of a glass, and Slack's formula a rough one for the crystal, with no scattering calculated and the anharmonicity guessed from Poisson's ratio. In our test on 51 measured crystals, with r²SCAN's elastic constants, Slack's was typically off by a factor of 2.6, either way. The ground state's own program gives the stresses. Our own scripts fit the elastic constants to them, and apply the published formulas."}, "structure": {"cell": {"a": 5.473, "b": 19.322, "c": 9.256}, "sites": [["Mn", "8c", 0.1388, 0.1234, 0.1531], ["Mn", "8c", 0.1492, 0.1225, 0.5143], ["Ge", "8c", 0.0384, 0.7293, 0.6572], ["Ge", "8c", 0.2015, 0.0277, 0.8369], ["O", "8c", 0.0255, 0.6806, 0.1611], ["O", "8c", 0.0465, 0.6897, 0.4893], ["O", "8c", 0.1122, 0.5552, 0.6855], ["O", "8c", 0.1769, 0.5692, 0.9854], ["O", "8c", 0.1782, 0.1934, 0.7217], ["O", "8c", 0.1968, 0.5629, 0.3387]], "relaxed_in": "r²SCAN", "starting_structure": "a calculated one from the Materials Project"}, "values": {"longitudinal_sound_speed_of_a_polycrystal_in_km/s": null, "shear_sound_speed_of_a_polycrystal_in_km/s": null, "Debye_mean_of_the_sound_speeds_in_km/s": null, "highest_sound_speed_in_any_direction_in_km/s": null, "lowest_sound_speed_in_any_direction_in_km/s": null, "acoustic_impedance_of_a_polycrystal_in_MRayl": null, "Debye_temperature_from_the_elastic_constants_in_K": null, "least_lattice_thermal_conductivity_at_300_K_by_Cahill's_model_in_W/(m_K)": null, "lattice_thermal_conductivity_at_300_K_by_Slack's_formula_in_W/(m_K)": null}, "notes_on_the_results": {"notes": ["Sound, from the elastic constants by VASP's r²SCAN: not settled, since a strained cell's calculation failed."]}, "run_times": {"this_calculation": ["The learned potential PET-OMat, finite-difference Hessian to precondition DFT's relaxation, 5 runs (80 atoms): 38 to 43 s each on 4 vCPUs (AMD EPYC), summing to 3.4 min.", "VASP, r²SCAN relaxation in a fixed cell for the elastic constants, 4 runs (80 atoms, 24 k-points, spin-polarised): from 6.8 h to 10 h (both of those: 7 steps) on 32 vCPUs (AMD EPYC), summing to 31 h.", "VASP, r²SCAN relaxation in a fixed cell for the elastic constants, unfinished (80 atoms, 24 k-points, spin-polarised): 10 h on 32 vCPUs (Intel Xeon).", "Together these used 1315 vCPU-hours."]}}